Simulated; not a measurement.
{"formula": "Zr3O3N2", "space_group": "Cm", "property": "Seebeck coefficient against doping and temperature", "of": {"carriers": "electrons"}, "method": {"name": "Boltzmann equation at a constant relaxation time, on HSE06's bands with spin–orbit coupling, as our own script fitted them to its levels and r²SCAN's", "program": "The DFT code and BoltzTraP2 26.3.1", "known_error": "In our only tests with gaps over 1 eV in r²SCAN, on three oxides and TiCoSb, whose gaps reach 2.2 eV, it fell short of all 14 measured coefficients, typically by a third. Our checks add no k-points between the lines that a note describes, so a value can occasionally be off by several times what they show, above all where many bands cross near an edge, as in a supercell."}, "notes": ["Each mass is that of one parabolic band with as many electrons and the same conductivity or Seebeck coefficient.", "While one sign of carrier conducts, the coefficient depends on how the relaxation time changes with energy, and not on its length. The second set of values has scattering in proportion to the density of states, which in doped crystals missed measurements by more, nearly always falling short, and sometimes had the wrong sign.", "The highest power factor is sought among the dopings of 10¹⁷ to 10²¹ per cm³ that give the coefficient the carriers' own sign, and leave the Fermi level within 0.5 eV of the gap.", "Doping only moves the Fermi level in the static crystal's bands, which is crude at 10²¹ per cm³. Phonon drag and polarons are left out, and whether the crystal can be so doped or so heated isn't calculated.", "The remaining notes are on the crystal's structure and ground state.", "The gap in r²SCAN is typically 20 to 30% too narrow, by our tests."], "caution": "Some of these results are doubtful; see the notes after them.", "structure": {"cell": {"a": 10.599, "b": 4.053, "c": 10.655, "beta": 90.39}, "sites": [["Zr", "2a", 0, 0, 0], ["Zr", "2a", 0.0025, 0, 0.3707], ["Zr", "2a", 0.0473, 0, 0.6823], ["Zr", "2a", 0.665, 0, 0.1903], ["Zr", "2a", 0.7147, 0, 0.4939], ["Zr", "2a", 0.7173, 0, 0.8711], ["O", "2a", 0.5504, 0, 0.0058], ["O", "2a", 0.6104, 0, 0.6866], ["O", "2a", 0.8093, 0, 0.046], ["O", "2a", 0.8124, 0, 0.3187], ["O", "2a", 0.8975, 0, 0.8155], ["O", "2a", 0.9018, 0, 0.5503], ["N", "2a", 0.0934, 0, 0.1785], ["N", "2a", 0.1531, 0, 0.8607], ["N", "2a", 0.1578, 0, 0.516], ["N", "2a", 0.5596, 0, 0.3595]], "relaxed_in": "r²SCAN", "starting_structure": "a calculated one from the Materials Project"}, "values": {"net_doping_per_cm3": [1e+18, 1e+19, 1e+20, 1e+21], "seebeck_coefficient_microvolt_per_K": {"300 K": [-564, -366, -180, -41], "600 K": [-646, -448, -252, -74], "900 K": [-686, -488, -291, -103]}, "seebeck_coefficient_with_scattering_by_density_of_states_microvolt_per_K": {"300 K": [-514, -318, -135, -56], "600 K": [-611, -414, -224, -75], "900 K": [-662, -464, -269, -86]}, "seebeck_coefficient_by_axis_microvolt_per_K": {"best conducting": {"300 K": [-568, -371, -184, -46], "600 K": [-653, -455, -260, -78], "900 K": [-693, -494, -297, -105]}, "second": {"300 K": [-540, -343, -150, 25], "600 K": [-597, -399, -200, -3], "900 K": [-630, -432, -233, -52]}, "third": {"300 K": [-563, -365, -174, 9], "600 K": [-623, -424, -226, -41], "900 K": [-663, -465, -268, -108]}}, "conductivity_over_relaxation_time_1e18_per_ohm_m_s": {"300 K": [0.03, 0.3, 3.0, 24], "600 K": [0.027, 0.27, 2.7, 23], "900 K": [0.025, 0.25, 2.5, 22]}, "conductivity_over_relaxation_time_by_axis_1e18_per_ohm_m_s": {"best conducting": {"300 K": [0.074, 0.74, 7.3, 65], "600 K": [0.07, 0.7, 6.9, 64], "900 K": [0.066, 0.66, 6.6, 60]}, "second": {"300 K": [0.013, 0.13, 1.2, 3.7], "600 K": [0.009, 0.089, 0.82, 3.2], "900 K": [0.0064, 0.064, 0.59, 3.0]}, "third": {"300 K": [0.0036, 0.036, 0.35, 1.7], "600 K": [0.0029, 0.029, 0.28, 1.5], "900 K": [0.0024, 0.024, 0.23, 1.6]}}, "fermi_level_above_the_conduction_band_bottom_eV": {"300 K": [-0.11, -0.04, 0.03, 0.19], "600 K": [-0.27, -0.15, -0.02, 0.19], "900 K": [-0.45, -0.27, -0.08, 0.18]}, "conductivity_mass_in_electron_masses": {"300 K": [0.93, 0.93, 0.95, 1.2], "600 K": [1.0, 1.0, 1.1, 1.2], "900 K": [1.1, 1.1, 1.1, 1.3]}, "seebeck_mass_in_electron_masses": {"300 K": [1.7, 1.7, 1.7, 1.4], "600 K": [1.6, 1.6, 1.6, 1.3], "900 K": [1.5, 1.5, 1.5, 1.2]}, "highest_power_factor_over_relaxation_time_1e10_W_per_m_K2_s": {"300 K": 9.9, "600 K": 21, "900 K": 29}, "doping_at_that_power_factor_per_cm3": {"300 K": 2e+20, "600 K": 3e+20, "900 K": 4e+20}, "seebeck_coefficient_at_that_power_factor_microvolt_per_K": {"300 K": -144, "600 K": -166, "900 K": -175}, "gap_of_these_bands_eV": 3.87}, "ground_state": {"method": "r²SCAN", "program": "dft", "energy_above_hull_meV_per_atom": 3, "magnetic_order": "none"}, "notes_on_the_results": {"notes": ["The bands are r²SCAN's, corrected by a fit to HSE06's own levels at 41 k-points. Near the edges the fit misses a point that is left out of it by about 5 meV, on average.", "The bands have a gap of 3.87 eV, against a gap of 3.07 eV in r²SCAN with spin–orbit coupling.", "Within 0.3 eV of their bottom, the conduction bands have minima at the zone-boundary point k = (1, 0, 0) (one valley). Here k is in the reciprocal axes of the conventional cell. Valleys with a barrier of under 15 meV between them count as one. Where two bands cross, the interpolation can make the crossing look like a valley.", "The sums count the calculated bands' states within 1.2 eV of the band edges, with BoltzTraP2's limit on the Fermi function's argument (fd._FD_XMAX) set to 60. For the second set, our script finds the mean squared velocity at each energy in bins of 0.005 meV, on up to eight randomly shifted k-meshes.", "BoltzTraP2 interpolated the bands from 1,944 k-points that symmetry leaves distinct, and misses further points near the edges by about 1 meV. The crystal's lattice planes lie up to 10.7 Å apart, so each k-point near a band edge was put on a line of 16 across the zone, at right angles to those planes. As a check, the sums were repeated with lines of half as many, and with a Fourier series that is smoother from one line to the next, each time with other random shifts. That changes the given tables of Seebeck coefficients and conductivities by 1% or less, with a coefficient's size taken as at least 86 μV/K and at most 500.", "The values without an axis are for grains of all orientations side by side. In so low a symmetry the axes are the conductivity's principal ones, which are found anew at each doping and temperature. It can conduct under 5% as well along the second and along the third as it does at best, so the coefficient there is of little use."]}, "run_times": {"this_property": ["r²SCAN+SOC single point with band energies, 23 runs (16 atoms, 48 k-points): from 15 s (bands at 6 k-points) to 5.5 min (bands at 106 k-points) on 16 vCPUs, summing to 42 min.", "Gaussian-process model of a hybrid's correction to the bands, 3 runs: 2 to 4 s each on 4 vCPUs (AMD EPYC), summing to 10 s.", "HSE06+SOC single point with band energies, 2 runs (16 atoms, 24 k-points, light settings): 4.6 min (bands at 12 k-points) and 6.4 min (bands at 18 k-points) on 16 vCPUs (AMD EPYC).", "BoltzTraP2, band interpolation and Boltzmann transport, 3 runs (16 atoms, 20 bands): from 34 s (980 irreducible k-points) to 62 s (1,944 irreducible k-points) on 4 vCPUs, summing to 2.3 min.", "BoltzTraP2, band interpolation and search for valleys (16 atoms, 20 bands, 470 irreducible k-points): 6 s on 4 vCPUs (AMD EPYC).", "Together these used 14 vCPU-hours."]}}